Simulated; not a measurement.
{"formula": "Mg2VF6", "space_group": "P4_2/mnm", "property": "Bader charges", "method": {"name": "r²SCAN+U (U = 1 eV on V), with Bader's analysis of the density", "program": "our DFT code", "known_error": "In our tests on over 100 crystals, our DFT code's and VASP's mean charges of an element differed by 0.01 e in the median, and by about 0.3 e at most, in perchlorates, where our DFT code's match a calculation with all the electrons."}, "notes": ["A Bader charge is not an oxidation state: in a salt it's usually smaller, and in an alloy it also counts how the atoms share the space.", "Our own script averages the atoms' charges, and gives any maximum of the density on a bond between two like atoms of a non-metal or metalloid to those atoms.", "The remaining notes are on the crystal's structure and ground state.", "In our tests on five chlorides and bromides, the gap in r²SCAN with a U was up to 1.5 eV too narrow. We have tested no fluoride, whose gap may be several eV too narrow.", "r²SCAN+U can choose the wrong magnetic order, or give one to a crystal that really has none."], "caution": "The crystal's structure or ground state is in some doubt; see the notes after the results.", "values": {"mean_charges_e": {"Mg": 1.8, "V": 1.62, "F": -0.87}, "mean_basin_volumes_Å3": {"Mg": 4.5, "V": 10.4, "F": 13.9}}, "structure": {"cell": {"a": 4.692, "c": 9.321}, "sites": [["Mg", "4e", 0, 0, 0.3332], ["V", "2a", 0, 0, 0], ["F", "4f", 0.3116, 0.3116, 0], ["F", "8j", 0.2996, 0.2996, 0.3265]], "relaxed_in": "r²SCAN+U (U = 1 eV on V)", "starting_structure": "a calculated one from the Alexandria database"}, "ground_state": {"method": "r²SCAN+U", "program": "our DFT code", "energy_above_hull_meV_per_atom": 4, "magnetic_order": "ferromagnetic", "kind_of_order_is_decided_in_this_method": false}, "notes_on_the_results": {"notes": ["The remaining notes are on the crystal's structure and ground state.", "The magnetic order is undecided, since the lowest states are too close to rank with confidence.", "The gap depends on the order: in r²SCAN+U and on the same k-points, another state, with opposed spins and no net moment, has a gap that is 0.16 eV wider."]}, "run_times": {"this_property": ["Our DFT code, r²SCAN+U single point with Bader charges (18 atoms, 192 k-points, spin-polarised): 49 s on 4 vCPUs (AMD EPYC)."]}}